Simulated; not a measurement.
{"formula": "SrGeO3", "space_group": "P2_1/c", "property": "surface energy and band edges", "of": {"face": "(0 1 2)", "termination": "O, with 3 O at 0.12 Å beneath it as cut"}, "method": {"name": "r²SCAN on a slab, with HSE06 for the band edges that are marked so", "program": "dft", "known_error": "In our tests on ten faces, ionisation energies were on average 0.4 eV off in HSE06 and 0.8 in r²SCAN, and up to 1.1 and 1.7 too low (MgO), and seven faces' affinities 0.3 and 0.4 eV off on average, and up to 0.9 and 1.2; the surface energy is untested."}, "notes": ["The band edges are the crystal's own, and leave out the face's states in the gap.", "The slab is bare and stoichiometric. A learned potential (PET-OMat) chose its cut and starting positions, from which r²SCAN relaxed it, with its middle held. A reconstruction may have been missed.", "The remaining notes are on the crystal's structure and ground state.", "The gap in r²SCAN is typically 20 to 30% too narrow, by our tests."], "caution": "The crystal's structure or ground state is in some doubt; see the notes after the results.", "structure": {"cell": {"a": 6.873, "b": 5.049, "c": 10.247, "beta": 117.75}, "sites": [["Sr", "4e", 0.2163, 0.2378, 0.137], ["Ge", "4e", 0.4096, 0.7502, 0.498], ["O", "4e", 0.1763, 0.7419, 0.0245], ["O", "4e", 0.3402, 0.0646, 0.8846], ["O", "4e", 0.4525, 0.5509, 0.8683]], "relaxed_in": "r²SCAN", "starting_structure": "a calculated one from the Alexandria database", "slab": {"atoms": 120, "thickness_A": 20.2, "surface_cell": {"a": 6.87, "b": 13.73, "gamma": 81.2}}}, "values": {"surface_energy_J_per_m2": 0.51, "ionisation_energy_eV": 6.81, "electron_affinity_eV": 2.71, "ionisation_energy_hse06_eV": 7.62, "electron_affinity_hse06_eV": 2.4, "gap_at_face_eV": 3.86, "filled_surface_states_above_valence_top_eV": 0.24, "tensile_surface_stress_averaged_over_directions_N_per_m": 0.6, "outer_atoms_move_out_from_slab_middle_A": {"O": 0.06}}, "ground_state": {"method": "r²SCAN", "program": "dft", "energy_above_hull_meV_per_atom": 79, "magnetic_order": "none"}, "notes_on_the_results": {"notes": ["The cut breaks 8.6 Sr–O (2.48 to 2.75 Å) and 4.3 Ge–O (1.83 to 1.97 Å) bonds per nm², besides 2.1 Sr–O (3.20 Å) contacts, for the two new faces together.", "The remaining notes are on the crystal's structure and ground state.", "The crystal lies 79 meV per atom above another structure of this formula, a measured one (COD 1530475) in space group P-1."]}, "run_times": {"this_property": ["The learned potential PET-OMat, first guess at the structure, which DFT may not use (20 atoms): 8 s on 4 vCPUs (AMD EPYC).", "The learned potential PET-OMat, screening and relaxations of candidate slabs, 3 runs (at most 128 atoms): from 78 s (1 face) to 13 min (16 faces) on 16 vCPUs (AMD EPYC), summing to 16 min.", "r²SCAN relaxation in a fixed cell, 6 runs (cell with vacuum): from 22 s (40 atoms, 8 k-points, 4 steps) to 94 s (120 atoms, 6 k-points, 6 steps) on 16 vCPUs (Intel Xeon), summing to 4.8 min.", "r²SCAN single point, 6 runs (cell with vacuum): from 23 s (80 atoms, 2 k-points) to 1.7 min (120 atoms, 6 k-points) on 16 vCPUs (Intel Xeon), summing to 3.9 min.", "r²SCAN single point, 6 runs: from 10 s (20 atoms, 36 k-points) to 29 s (40 atoms, 8 k-points, cell with vacuum) on 4 vCPUs (Intel Xeon), summing to 1.8 min.", "r²SCAN single point with band energies, 3 runs (cell with vacuum): from 75 s (60 atoms, 8 k-points, bands at 18 k-points) to 3.9 min (120 atoms, 6 k-points, bands at 17 k-points) on 16 vCPUs (Intel Xeon), summing to 6.5 min.", "r²SCAN single point with band energies, 2 runs (20 atoms, bands at 1 k-point): 6 s (18 k-points) and 7 s (24 k-points) on 4 vCPUs (Intel Xeon).", "HSE06 single point with band energies (20 atoms, 18 k-points, bands at 1 k-point): 15 s on 16 vCPUs (Intel Xeon).", "HSE06 single point, 3 runs (cell with vacuum): from 71 s (40 atoms, 6 k-points) to 2.2 min (80 atoms, 2 k-points) on 16 vCPUs (Intel Xeon), summing to 4.6 min.", "Together these used 9.8 vCPU-hours.", "These runs were for 3 cuts of its faces together."]}}